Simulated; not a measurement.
{"formula": "InAlP2", "space_group": "P-4m2", "property": "barrier to an ion's migration", "of": {"ion": "Al", "charge": 3, "mechanism": "interstitial", "path": "the easiest that leads in all three directions"}, "method": {"name": "r²SCAN in a supercell, on paths from nudged elastic bands in the learned potential PET-MAD", "program": "The DFT code, with UPET 0.3.1 and ASE 3.30 for the paths", "known_error": "For insulators' own interstitials we have compared only four barriers with measurements, and plain r²SCAN was 0.2 to 0.4 eV too low for F in three fluorites, and 0.06 for Ag in AgBr; the highest of those barriers is about 1.0 eV."}, "notes": ["The barrier is the least energy, above the lowest form of one isolated interstitial, at which the hops that were found join into one network in three directions. The energy to make the interstitial, its binding to other defects, and zero-point motion are left out.", "The supercell has 64 atoms and repeats every 11.4 Å, with the crystal's lattice held. The interstitial is made by adding Al³⁺, against a uniform background charge, so no polaron goes with it. A real interstitial may take a lower charge than that.", "The potential's own figures, the hops' lengths and the size corrections come from structures that the learned potential PET-MAD relaxed and DFT didn't. The potential was trained on r²SCAN, and has no notion of charge.", "Each energy has its own size correction, for the strain between the defect and its periodic copies, which the potential finds in a cell of 256 atoms.", "The search follows a limited number of forms and hops, and can miss a lower path.", "Fixed settings of the search for hops, unless a run says otherwise: BFGS relaxes the defect's forms to 0.015 eV/Å or for 150 steps, whichever comes first. Each hop is first relaxed halfway along, in up to 5 of the roomiest ways past the atoms in between. Only hops that may bear on a barrier, and a few more, get a band, by one of those ways. Another way gets one only if its middle lies below that band's top, so a lower way can be missed. A band starts with 5 to 9 images between its ends, and has springs of 1 eV/Å² and the improved tangent. FIRE moves it to 0.3 eV/Å or for 25 steps, and then, with its top image climbing and looser limits for the others, to 0.04 eV/Å or for 80 steps. A band that passes a resting place is split there. A top image that hasn't settled is then moved on its own, by BFGS. A hop is given up if its ends relax to other places, if over 0.12 eV/Å is left on its top image, or if an atom jumps over 2.2 Å between images. In a larger cell BFGS relaxes each form and saddle to 0.01 eV/Å or for 110 steps, with a saddle kept from moving along its unstable mode, or along its band if none is found. It counts as lost there if its fastest atom's distance to one of its 4 nearest neighbours changes by over 0.3 Å. Any band still running 120 minutes into the search is stopped, and so is any relaxation at 180 minutes.", "Fixed settings of the denser bands in PET-MAD: up to 12 hops that still have no saddle, and may decide the easiest path or the barrier that was asked for, get such bands from two starts, and keep the lower. Those have 7 to 35 images between their ends, whatever number the run has set, and springs of 5 eV/Å². FIRE moves them whole for up to 250 steps, and only then do their top images climb, by BFGS. They are given up 220 minutes into the search, and in this potential the search's other two limits on time are 180 minutes longer than usual.", "Fixed settings of DFT's correction of a hop: it takes up to 10 quasi-Newton steps, which start from the potential's force constants and move no atom over 0.2 Å. They end once the next is predicted to change the energy by under 0.02 eV, or 0.06 after the last that is allowed, and that change is added. A saddle whose first forces reach 0.15 eV/Å (rms) is also tested by a step off it, if any step is left.", "The remaining notes are on the crystal's structure and ground state.", "The gap in r²SCAN is typically 20 to 30% too narrow, by our tests."], "caution": "The crystal's structure or ground state is in some doubt; see the notes after the results.", "structure": {"cell": {"a": 4.017, "c": 5.693}, "sites": [["In", "1a", 0, 0, 0], ["Al", "1c", 0.5, 0.5, 0.5], ["P", "2g", 0, 0.5, 0.2725]], "relaxed_in": "r²SCAN", "starting_structure": "a calculated one, made by putting other elements into a structure from the Materials Project or the Crystallography Open Database and relaxing it with the learned potential PET-OMat"}, "values": {"barrier_in_all_three_directions_eV": 1.82, "hops_calculated_in_DFT": [{"between": "form A and form B", "length_Å": 4.02, "direction": "along ⟨111⟩", "saddle_above_the_lowest_form_eV": 1.82}, {"between": "form A and form B", "atoms_move_by_Å": [4.92, 2.84], "saddle_above_the_lowest_form_eV": 2.07}], "neighbours_of_the_moving_ion": {"at_the_limiting_saddle": "3 P at 2.41 to 2.47 Å and 2 In at 2.74 Å", "nearest_other_atom_there": "Al at 2.63 Å", "nearest_P_there_had_they_not_moved": "2.50 to 2.64 Å"}, "size_correction_in_the_barrier_eV": 0.07, "by_the_learned_potential_alone": {"barrier_in_all_three_directions_eV": 1.65, "energies_along_the_limiting_hop_without_size_correction_eV": [0.0, 0.23, 0.94, 1.26, 1.14, 1.02, 1.11, 1.18, 1.58, 1.08, 0.64], "limiting_hop_bows_by_Å": 1.4}}, "ground_state": {"method": "r²SCAN", "program": "dft", "energy_above_hull_meV_per_atom": 14, "magnetic_order": "none"}, "notes_on_the_results": {"notes": ["As the potential relaxes it, without DFT, the interstitial can rest in several forms. Form A is at (0.00, 0.00, 0.50), with 4 P at 2.38 Å, 2 In at 3.04 Å and 4 Al at 2.95 Å. Form B, which is 0.67 eV higher, is at (0.50, 0.50, 0.00), with 4 P at 2.46 Å, 4 In at 3.03 Å and 2 Al at 2.95 Å.", "In the potential, and before any correction for the cell's size, the limiting hop has a resting place on the way, 0.56 eV below the saddle.", "On the potential's interstitial and saddle, r²SCAN found forces of 0.19 eV/Å (rms). Relaxing them in r²SCAN moved atoms by up to 0.48 Å. That took 1 step for the interstitial and 4 steps for the saddle.", "Of 13 candidate hops, the potential has a finished band for 8. The search dropped 4 of the 13 beforehand, for lying over about 5 eV halfway or for sliding to another resting place. With no correction for the cell's size, it has the limiting hop's top at 1.58 eV. The lowest hops that this calculation left to the potential are one from form A to form A, of 4.02 Å along a, with its top at 1.26 eV; one from form B to form B, of 4.02 Å along a, at 1.57 eV; one from form A to form A, in which 2 atoms move together, by 2.84 and 2.84 Å, at 1.69 eV. Those with no finished band include one from form B to form B, in which 2 atoms move, by 2.85 and 2.85 Å, whose roughly relaxed middle lies at 2.76 eV.", "The easiest path, which crosses the crystal in the ab plane, takes 1.65 eV, by a calculation that rests partly on structures which only the potential relaxed.", "In the supercell the potential has 1.26 eV for the saddle that limits its own easiest path, and on the same structures, with no atom moved, a second potential, PET-OMat, has 1.11 eV.", "The remaining notes are on the crystal's structure and ground state.", "Another structure of this formula, one from Alexandria in space group I-42d, lies 14 meV per atom below the crystal."]}, "run_times": {"this_property": ["The learned potential PET-MAD, relaxations and nudged elastic bands for an interstitial's hops, then single points of the smaller cell in PET-OMat (65 atoms, at least 8 paths, minima and saddles relaxed again with 257 atoms): 64 min on 16 vCPUs (AMD EPYC).", "The learned potential PET-MAD, finite-difference Hessian to precondition DFT's steps, 3 runs (65 atoms): 34 to 56 s each on 4 vCPUs, summing to 2.1 min.", "r²SCAN single point, 13 runs (65 atoms, 1 k-point, charged cell): 18 to 27 s each on 4 vCPUs (AMD EPYC), summing to 4.8 min.", "Together these used 17 vCPU-hours."]}}